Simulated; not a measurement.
{"formula": "KSrPSe4", "space_group": "P2_1/m", "property": "band gap", "method": {"name": "HSE06, without phonons or spin–orbit coupling, but for the values that name the coupling", "program": "dft", "known_error": "In our tests on 150 semiconductors to which it gave 1 to 4 eV, HSE06 missed the measured gap by 0.3 eV on average, and was up to about 1 eV too narrow in ionic ones."}, "notes": ["Coordinates of k are in the reciprocal axes of the conventional cell."], "values": {"band_gap_eV": 2.49, "gap_type": "direct", "valence_top_at": "zone-boundary point k = (0.5, 0, 0)", "conduction_bottom_at": "zone-boundary point k = (0.5, 0, 0)", "least_direct_gap_eV": 2.49, "band_gap_with_spin_orbit_eV": 2.49}, "structure": {"cell": {"a": 6.904, "b": 6.951, "c": 8.912, "beta": 107.52}, "sites": [["K", "2e", 0.276, 0.25, 0.0695], ["Sr", "2e", 0.2318, 0.25, 0.5501], ["P", "2e", 0.7991, 0.25, 0.6983], ["Se", "2e", 0.6023, 0.25, 0.8514], ["Se", "2e", 0.6282, 0.25, 0.4443], ["Se", "4f", 0.0023, -0.0018, 0.7466]], "relaxed_in": "r²SCAN+rVV10", "starting_structure": "a calculated one, made by putting other elements into a structure from the Materials Project or the Crystallography Open Database and relaxing it with the learned potential PET-OMat"}, "ground_state": {"method": "r²SCAN+rVV10", "program": "dft", "energy_above_hull_meV_per_atom": 0, "band_gap_eV": 1.88, "magnetic_order": "none"}, "notes_on_the_results": {"notes": ["Spin–orbit coupling doesn't change the gap in r²SCAN on this structure, and so is taken not to change HSE06's."]}, "run_times": {"this_property": ["HSE06 single point with band energies (14 atoms, 24 k-points, bands at 3 k-points): 36 s on 16 vCPUs (Intel Xeon).", "r²SCAN single point, 2 runs (14 atoms): 25 s (24 k-points) and 28 s (96 k-points) on 4 vCPUs (Intel Xeon).", "r²SCAN single point with band energies (14 atoms, 24 k-points, bands at 76 k-points): 23 s on 16 vCPUs (Intel Xeon).", "r²SCAN single point with band energies, 2 runs (14 atoms, 24 k-points): 27 s (bands at 18 k-points) and 33 s (bands at 11 k-points) on 4 vCPUs (Intel Xeon).", "r²SCAN+SOC single point with band energies (14 atoms, 24 k-points, with a search for the band edges over many further k-points): 26 s on 16 vCPUs (Intel Xeon).", "Together these used 30 vCPU-minutes.", "Of these, the runs added for a study of the band edges with spin–orbit coupling (methods run: r²SCAN, r²SCAN+SOC) used 21 vCPU-minutes.", "A calculation may also rest on runs that weren't added for it."]}}